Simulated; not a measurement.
{"defect": "N in place of O", "place": "2.9 Å into the amorphous Al₂O₃ from interface 2, the N face, (000-1), of Al₀.₂₅Ga₀.₇₅N under Al₂O₃", "stack": "Al₂O₃ on Al₀.₂₅Ga₀.₇₅N(0001)", "series": ["N on the O site of amorphous Al₂O₃ in a stack of Al₂O₃ on Al₀.₂₅Ga₀.₇₅N(0001), by its depth at interface 2, the N face, (000-1), of Al₀.₂₅Ga₀.₇₅N under Al₂O₃"], "model": "The clean cell has 285 atoms and is 11.5 × 11.5 Å in the plane. It repeats 13 Å of Al₀.₂₅Ga₀.₇₅N and 11 Å of amorphous Al₂O₃, with no vacuum. The cell is a periodic stack of 13 Å of Al₀.₂₅Ga₀.₇₅N(0001), at GaN's r²SCAN lattice in the plane, and 11 Å of amorphous Al₂O₃, of about 3.2 g/cm³. The alloy's Al atoms lie at random, while its band edges are those of an ordered crystal. The channel's two faces have 12 N–Al, 10 Ga–O, 4 Al–O, 3 N–H and 1 Ga–H bonds. The film has just enough oxygen to close every shell. The learned potentials NEP89 and PET-MAD melted the film and cooled it over about 110 ps, with restraints that kept the faces' chosen bonds, the layers and a small dipole, and hindered its crystallising. It was chosen from several such quenches for a clean gap and a weak field in the channel, in r²SCAN, as Al₂O₃ on GaN(0001), whose elements were then changed. r²SCAN made and undid 24 defects in it, to let it settle, and relaxed its atoms and its period. A real interface has many local structures, and this is only one model. The disorder of so small a cell leaves a built-in field of about 0.6 V/nm in the film, in HSE06, which shifts its levels with depth. The Al₂O₃ has partly ordered, following the crystal, with its O in five planes, so it is no true glass, though its band edges are taken as the glass's.", "method": "Plane-wave PAW DFT in our DFT code, with waves that fade out about a cutoff of 510 eV and end at 561, the one k-point (¼, ¼, ¼) and 0.01 eV of Gaussian smearing. The meta-GGA r²SCAN and the screened hybrid HSE06 each relaxed all the atoms, at a fixed lattice. The learned potential PET-MAD, which knows no charge, relaxed 50 starts near this site and proposed 12 forms. Rough neutral single points, and then the relaxed states' orbitals, suggested which charges could be stable with the Fermi level between about -0.8 and 4.6 eV on HSE06's scale below. No charge past ±4 was tried, nor past ±2 in a cell that differs from the clean one only by an O atom or an added H. This case is an exception, as its search went on to +5. r²SCAN relaxed the likeliest forms, and some that were built by rule, with the charge +5, +4, +3, +2, +1, 0 or −1. In each charge that it held, it also relaxed any new form among the lowest two that another learned potential found from those forms and 32 or more distortions. That search had two rounds, whose starts and forms are counted together, repeats included. The second had more and other distortions, and handed up to twice as many forms to r²SCAN. There were also starts with the guest bonded to nearby O atoms, as nitrite, sulfite or selenite, and with any H of its own as a proton beside it. In the end, in the model of the images, one Gaussian and its dipole were replaced, unless that gave a lower energy, by three Gaussian charges of either sign, at the defect's centre and 4 Å above and below it, which add up to its own and are fitted to the far atoms' potential. The forms were then ranked again. HSE06 relaxed the lowest of them and further starts, with the charge +5, +4, +3, +2, +1, 0 or −1. Each charge's lowest state was then solved again, in every functional, with a free spin and a search for lower electronic states. A charge counts only if it stays at the defect. Its periodic images are removed by this study's own solution of Komsa and Pasquarello's model, with a Gaussian charge and a fitted dipole between layers of calculated permittivity, lined up at the far atoms. As a check, HSE06 relaxed each state again in a cell of twice the area, without that search. A layer's band edges are calculated apart, in the same functional on a k-mesh, and lined up by the potential at its inner atoms. They are the bulk material's, and lack a thin layer's confinement, though a monolayer's are those of the lone sheet. A crystal's have r²SCAN's shift from spin–orbit coupling, which nothing else has, and a glass's lie in the tails of its bands. No energy has vibrations or temperature.", "known_errors": "Against 10 measured levels of dangling bonds at Si and SiC under SiO₂, HSE06 was 0.58 eV off on average (28% of the gap). That failed our check, as it did no better between like cases than predicting no change. On Si its +1/0 levels were on average 0.31 eV too low (28%), and its 0/−1 levels 0.13 eV too high (12%). On SiC those of a C adatom over a second-layer C, which may not be the measured centre, were 2.01 eV too high (62%). On the hollow site, which was tried afterwards, its +1/0 level was 0.43 eV too low (13%), and its 0/−1 level 0.92 eV too high (28%). Against 46 measured levels of main-group defects in bulk crystals, placed in the middle of such stacks' channels, HSE06 gave a value for 43, and was 0.13 eV off on average (7% of the gap). That missed our marks, but beat predicting no change between like cases. Against 24 measured levels of transition metals placed likewise, HSE06 was 0.18 eV off on average (13% of the gap). That passed our check. Against 9 measured levels in insulators, which are less surely assigned, HSE06 gave a value for 7, and was 0.54 eV off on average (8% of the insulator's calculated gap), mostly too low. That missed our marks, but beat predicting no change between like cases. Against 36 measured valence offsets at insulators, HSE06 was 0.73 eV off on average (36% of their size), mostly too low. That missed our marks, but beat predicting no change between like cases. HSE06's isotropic hyperfine couplings were a median of 22% from 9 measured ones. That missed our marks, but beat predicting no change between like cases. This stack's HSE06 barrier for holes from Al₀.₂₅Ga₀.₇₅N into amorphous Al₂O₃, at its (0001) face, is 0.77 eV (77%) under the median of 2 laboratories' measurements. This stack's HSE06 barrier for electrons from Al₀.₂₅Ga₀.₇₅N into amorphous Al₂O₃, at its (0001) face, is 0.64 eV (30%) under one laboratory's measurement. A 4×4 k-mesh moved r²SCAN's formation energies of seven defects by up to 0.03 eV (about 1%) in a stack on Si that is 12 Å wide, and a Si vacancy's by 0.18 eV (about 5%) in one of 11 Å. The search for forms had one round unless the method says two, and it can miss a lower one, above all in a glass. After one round, a harder search put some charge over 0.1 eV lower in r²SCAN in 18 of 70 random defects, by 0.55 eV on average (19% of those formation energies) and up to 1.3. After two, a third round did so in 8 of 50 others, by 0.47 eV on average (23% of those formation energies) and up to 1.0. A state with fewer than two unpaired electrons had our DFT code's light search for lower electronic states, and its standard one lowered none of 180 such states. In 139 defects, VASP's r²SCAN levels on the same structures differed by 0.02 eV on average (0.8% of the first layer's HSE06 gap).", "notes": ["In HSE06 these atoms have left their sites in the clean stack, by up to 2.5 Å: in charge +5 and +4, O185 and Al236; in charge +3, N286 and O185. The energies and levels of such a charge include that rearrangement.", "A cell of twice the area moves HSE06's energy of charge +4 by +0.24 eV, so the values aren't converged to better than that.", "The defect may have further levels in its own layer's wider gap, since a charge whose orbital lies in the bands of Al₀.₂₅Ga₀.₇₅N can't be kept on it here.", "In charge +3 it lies 4.5 Å into the amorphous Al₂O₃ from interface 2, the N face, (000-1), of Al₀.₂₅Ga₀.₇₅N under Al₂O₃.", "In charge +2 it lies 3.9 Å into the amorphous Al₂O₃ from interface 2, the N face, (000-1), of Al₀.₂₅Ga₀.₇₅N under Al₂O₃.", "In charge +1 it lies 4.0 Å into the amorphous Al₂O₃ from interface 2, the N face, (000-1), of Al₀.₂₅Ga₀.₇₅N under Al₂O₃.", "In the cell of twice the area, the stack rearranged far from the defect in charge +5, so that gives no check."], "conventions": "Edges, levels and orbitals count from each functional's own valence edge of Al₀.₂₅Ga₀.₇₅N, where that layer comes nearest to the defect. A formation energy has the Fermi level there, and exchanges atoms with N₂ molecules and O₂ molecules. Atoms keep their numbers in the clean stack. The near atoms' places count from the defect's centre, with z across the layers. Each is at its periodic image nearest that, so a bond may cross the cell's edge. An IAO charge is an atom's charge in our DFT code's intrinsic atomic orbitals. A distortion includes any shift of whole layers against each other, which so small a cell can exaggerate.", "the_site_in_the_clean_stack_in_HSE06": {"atoms": [{"atom": "O184", "bonds_angstrom": ["Al 1.707", "Al 1.721", "Al 1.951"], "bond_angles_degrees": [92.1, 120.6, 123.8], "iao_charge": -0.91}]}, "band_edges_eV": {"HSE06": {"Al₀.₂₅Ga₀.₇₅N": {"valence": 0.0, "conduction": 3.71}, "amorphous Al₂O₃": {"valence": -0.8, "conduction": 4.64}}, "HISS": {"Al₀.₂₅Ga₀.₇₅N": {"valence": 0.0, "conduction": 4.6}, "amorphous Al₂O₃": {"valence": -1.04, "conduction": 5.47}}, "TASK": {"Al₀.₂₅Ga₀.₇₅N": {"valence": 0.0, "conduction": 3.67}, "amorphous Al₂O₃": {"valence": -0.61, "conduction": 5.51}}, "r²SCAN": {"Al₀.₂₅Ga₀.₇₅N": {"valence": 0.0, "conduction": 2.89}, "amorphous Al₂O₃": {"valence": -0.54, "conduction": 3.83}}, "G₀W₀ from HSE06, in the bulk crystal, on HSE06's scale, with no like correction to the defect's levels": {"known_error": "G₀W₀'s edges aren't shown to be better than the hybrids'. It has no vertex terms or vibrations, its gap of Si is 1.41 eV, or 26% over the 1.12 measured at room temperature, and a start from r²SCAN made seven crystals' gaps 6 to 15% narrower.", "Al₀.₂₅Ga₀.₇₅N": {"valence": -0.83, "conduction": 3.65}}}, "lowest held charges as the Fermi level rises through the gap of Al₀.₂₅Ga₀.₇₅N": {"HSE06": ["+5", "+4", "+2", "0", "−1"], "HISS": ["+5", "+4", "+2", "0", "−1"], "TASK": ["+5", "0", "−1"], "r²SCAN": ["+5", "+2", "0", "−1"]}, "charge_transition_levels": [{"charges": "+5/+4", "eV": {"HSE06": 0.69, "HISS": 0.96, "TASK": 0.28, "r²SCAN": 0.11}, "against Al₀.₂₅Ga₀.₇₅N": {"in the gap": ["HSE06", "HISS", "TASK", "r²SCAN"]}, "in_HSE06": {"both_charges_can_be_the_lowest": true, "from the edges of Al₀.₂₅Ga₀.₇₅N, eV": {"over_valence": 0.69, "under_conduction": 3.02}, "from the edges of amorphous Al₂O₃, eV": {"over_valence": 1.49, "under_conduction": 3.95}, "at the fixed atoms of charge +5": {"vertical_level_eV": 2.32, "relaxation_energy_eV": 1.63}}}, {"charges": "+5/+2", "eV": {"HSE06": 0.73, "HISS": 1.07, "TASK": 0.2, "r²SCAN": 0.1}, "against Al₀.₂₅Ga₀.₇₅N": {"in the gap": ["HSE06", "HISS", "TASK", "r²SCAN"]}}, {"charges": "+4/+3", "eV": {"HSE06": 1.31, "HISS": 1.48, "TASK": 0.34, "r²SCAN": 0.55}, "against Al₀.₂₅Ga₀.₇₅N": {"in the gap": ["HSE06", "HISS", "TASK", "r²SCAN"]}, "in_HSE06": {"both_charges_can_be_the_lowest": false, "mass_weighted_distortion_angstrom_root_u": 16.0, "note": "The two charges differ in their bonds, so the distortion and any relaxation energy include that rebonding, which may have a barrier.", "from the edges of Al₀.₂₅Ga₀.₇₅N, eV": {"over_valence": 1.31, "under_conduction": 2.4}, "from the edges of amorphous Al₂O₃, eV": {"over_valence": 2.11, "under_conduction": 3.32}, "eV in a cell of twice the area": 1.14}}, {"charges": "+4/+2", "eV": {"HSE06": 0.76, "HISS": 1.12, "TASK": 0.15, "r²SCAN": 0.1}, "against Al₀.₂₅Ga₀.₇₅N": {"in the gap": ["HSE06", "HISS", "TASK", "r²SCAN"]}, "in_HSE06": {"both_charges_can_be_the_lowest": true, "mass_weighted_distortion_angstrom_root_u": 16.9, "note": "The two charges differ in their bonds, so the distortion and any relaxation energy include that rebonding, which may have a barrier.", "from the edges of Al₀.₂₅Ga₀.₇₅N, eV": {"over_valence": 0.76, "under_conduction": 2.96}, "from the edges of amorphous Al₂O₃, eV": {"over_valence": 1.56, "under_conduction": 3.88}, "eV in a cell of twice the area": 0.65}}, {"charges": "+3/+2", "eV": {"HSE06": 0.2, "HISS": 0.76, "TASK": -0.03, "r²SCAN": -0.35}, "against Al₀.₂₅Ga₀.₇₅N": {"in the gap": ["HSE06", "HISS"], "under the valence edge": ["TASK", "r²SCAN"]}, "in_HSE06": {"both_charges_can_be_the_lowest": false, "mass_weighted_distortion_angstrom_root_u": 8.8, "note": "The two charges differ in their bonds, so the distortion and any relaxation energy include that rebonding, which may have a barrier.", "from the edges of Al₀.₂₅Ga₀.₇₅N, eV": {"over_valence": 0.2, "under_conduction": 3.52}, "from the edges of amorphous Al₂O₃, eV": {"over_valence": 1.0, "under_conduction": 4.44}, "at the fixed atoms of charge +3": {"vertical_level_eV": 2.83, "relaxation_energy_eV": 2.63}, "eV in a cell of twice the area": 0.16}}, {"charges": "+2/+1", "eV": {"HSE06": 1.59, "HISS": 2.18, "TASK": 0.78, "r²SCAN": 0.9}, "against Al₀.₂₅Ga₀.₇₅N": {"in the gap": ["HSE06", "HISS", "TASK", "r²SCAN"]}, "in_HSE06": {"both_charges_can_be_the_lowest": false, "mass_weighted_distortion_angstrom_root_u": 7.6, "note": "The two charges differ in their bonds, so the distortion and any relaxation energy include that rebonding, which may have a barrier.", "from the edges of Al₀.₂₅Ga₀.₇₅N, eV": {"over_valence": 1.59, "under_conduction": 2.12}, "from the edges of amorphous Al₂O₃, eV": {"over_valence": 2.39, "under_conduction": 3.05}, "at the fixed atoms of charge +2": {"vertical_level_eV": 3.33, "relaxation_energy_eV": 1.74}, "at the fixed atoms of charge +1": {"vertical_level_eV": -0.35, "relaxation_energy_eV": 1.94}, "eV in a cell of twice the area": 1.54}}, {"charges": "+2/0", "eV": {"HSE06": 0.93, "HISS": 1.29, "TASK": 0.13, "r²SCAN": 0.22}, "against Al₀.₂₅Ga₀.₇₅N": {"in the gap": ["HSE06", "HISS", "TASK", "r²SCAN"]}, "in_HSE06": {"both_charges_can_be_the_lowest": true, "mass_weighted_distortion_angstrom_root_u": 11.6, "note": "The two charges differ in their bonds, so the distortion and any relaxation energy include that rebonding, which may have a barrier.", "from the edges of Al₀.₂₅Ga₀.₇₅N, eV": {"over_valence": 0.93, "under_conduction": 2.79}, "from the edges of amorphous Al₂O₃, eV": {"over_valence": 1.73, "under_conduction": 3.71}, "eV in a cell of twice the area": 0.91}}, {"charges": "+1/0", "eV": {"HSE06": 0.26, "HISS": 0.4, "TASK": -0.52, "r²SCAN": -0.46}, "against Al₀.₂₅Ga₀.₇₅N": {"in the gap": ["HSE06", "HISS"], "under the valence edge": ["TASK", "r²SCAN"]}, "in_HSE06": {"both_charges_can_be_the_lowest": false, "mass_weighted_distortion_angstrom_root_u": 8.7, "note": "The two charges differ in their bonds, so the distortion and any relaxation energy include that rebonding, which may have a barrier.", "from the edges of Al₀.₂₅Ga₀.₇₅N, eV": {"over_valence": 0.26, "under_conduction": 3.45}, "from the edges of amorphous Al₂O₃, eV": {"over_valence": 1.06, "under_conduction": 4.38}, "eV in a cell of twice the area": 0.28}}, {"charges": "0/−1", "eV": {"HSE06": 1.91, "HISS": 2.41, "TASK": 1.34, "r²SCAN": 1.36}, "against Al₀.₂₅Ga₀.₇₅N": {"in the gap": ["HSE06", "HISS", "TASK", "r²SCAN"]}, "in_HSE06": {"both_charges_can_be_the_lowest": true, "mass_weighted_distortion_angstrom_root_u": 1.7, "from the edges of Al₀.₂₅Ga₀.₇₅N, eV": {"over_valence": 1.91, "under_conduction": 1.81}, "from the edges of amorphous Al₂O₃, eV": {"over_valence": 2.71, "under_conduction": 2.73}, "at the fixed atoms of charge 0": {"vertical_level_eV": 3.11, "relaxation_energy_eV": 1.2}, "at the fixed atoms of charge −1": {"vertical_level_eV": 0.74, "relaxation_energy_eV": 1.17}, "eV in a cell of twice the area": 1.91}}], "U = E(q+1) + E(q−1) − 2E(q), in eV, by q": {"+4": {"HSE06": 0.62, "HISS": 0.53, "TASK": 0.06, "r²SCAN": 0.44}, "+3": {"HSE06": -1.12, "HISS": -0.72, "TASK": -0.37, "r²SCAN": -0.9}, "+2": {"HSE06": 1.39, "HISS": 1.41, "TASK": 0.81, "r²SCAN": 1.25}, "+1": {"HSE06": -1.33, "HISS": -1.77, "TASK": -1.29, "r²SCAN": -1.36}, "0": {"HSE06": 1.65, "HISS": 2.01, "TASK": 1.86, "r²SCAN": 1.82}}, "charge_states": [{"charge": "+5", "formation_energy_eV": {"HSE06": 1.61, "HISS": -0.03, "r²SCAN": 4.88}, "in_HSE06": {"net_spin_moment_mu_B": 0, "atoms": [{"atom": "N286", "bonds_angstrom": {"O266": 1.227, "O185": 1.239, "Al183": 2.293}, "bond_angles_degrees": [116.6, 120.5, 121.0], "iao_charge": 0.38}, {"atom": "Al173", "bonds_angstrom": {"O221": 1.781, "O201": 1.81, "O265": 1.822, "O172": 1.843}, "bond_angles_degrees": [98.7, 104.5, 105.0, 106.7, 117.3, 121.7], "iao_charge": 1.34, "iao_charge_in_the_clean_stack": 1.31}, {"atom": "O263", "bonds_angstrom": {"Al248": 1.751, "Al252": 1.774}, "bond_angles_degrees": [153.5], "iao_charge": -0.91, "iao_charge_in_the_clean_stack": -0.89}, {"atom": "Al182", "bonds_angstrom": {"O227": 1.703, "O268": 1.714, "O277": 1.786, "O239": 1.829}, "bond_angles_degrees": [85.1, 93.2, 106.2, 112.9, 117.2, 130.1], "iao_charge": 1.35, "iao_charge_in_the_clean_stack": 1.32}, {"atom": "O258", "bonds_angstrom": {"Al244": 1.746, "Al247": 1.792, "Al236": 1.835}, "bond_angles_degrees": [93.6, 115.8, 142.9], "iao_charge": -0.91, "iao_charge_in_the_clean_stack": -0.91}, {"atom": "O185", "bonds_angstrom": {"N286": 1.239, "Al241": 1.888}, "bond_angles_degrees": [116.7], "iao_charge": -0.31, "iao_charge_in_the_clean_stack": -0.91}, {"atom": "Al204", "bonds_angstrom": {"O256": 1.695, "O176": 1.759, "O267": 1.795, "O232": 1.799}, "bond_angles_degrees": [90.9, 96.8, 105.0, 106.4, 122.4, 137.6], "iao_charge": 1.35, "iao_charge_in_the_clean_stack": 1.36}, {"atom": "Al255", "bonds_angstrom": {"O177": 1.713, "O246": 1.726, "O232": 1.803, "O175": 1.808}, "bond_angles_degrees": [96.5, 98.7, 102.8, 108.7, 111.7, 134.9], "iao_charge": 1.37, "iao_charge_in_the_clean_stack": 1.32}], "new_bonds_angstrom": {"Al183–N286": 2.29, "O185–Al241": 1.89, "O185–N286": 1.24, "Al204–O267": 1.8, "O217–Al262": 1.84, "O219–Al236": 1.8, "Al236–O258": 1.84, "O266–N286": 1.23}, "broken_bonds_angstrom": {"Al173–O263": 2.77, "Al182–O258": 2.92, "O185–Al204": 3.65, "O185–Al255": 3.19, "O185–Al262": 4.03, "Al196–O234": 2.67, "O197–Al275": 2.64, "Al200–O232": 2.52, "Al211–O267": 2.79, "Al236–O266": 3.25, "Al244–O266": 3.11, "O256–Al271": 3.42, "O267–Al275": 2.91}, "largest_move_of_a_host_atom_angstrom": {"within 5 Å": 2.15, "beyond": 0.54}, "localised_orbitals": [{"eV": 1.48, "spin": "both", "filling": 0.0, "share_on_the_near_atoms": 0.97, "largest_shares": {"N286": 0.46, "O185": 0.21, "O266": 0.21}}], "included_correction_for_periodic_images_eV": 2.62, "near_atoms_angstrom": {"N286": [0.95, 0.49, -0.19], "O185": [0.46, -0.23, -1.07], "Al241": [-1.41, -0.45, -1.04], "Al183": [0.27, 0.33, 1.99], "O270": [-1.39, -0.28, 1.5], "O266": [1.99, 1.07, -0.47], "O187": [1.53, -0.96, 1.7], "O235": [-1.76, -2.09, -0.52], "O216": [0.66, 2.14, 1.68], "O215": [-2.69, 0.68, -0.64], "O229": [-0.85, 2.81, -0.72], "O250": [1.15, -2.79, -0.25], "O175": [-1.26, -0.16, -2.78], "Al280": [-1.88, -2.12, 1.88], "Al251": [1.18, -2.82, 1.72], "Al236": [0.11, 3.49, 0.59], "O256": [1.18, 2.03, -2.9], "O237": [3.48, -0.92, -1.06], "Al247": [0.34, 3.21, -2.03], "O258": [1.35, 3.86, -0.71], "Al255": [-0.28, -0.95, -4.08], "Al204": [1.95, 1.12, -4.11], "O246": [0.92, -2.19, -4.11], "Al244": [3.01, 4.0, -0.16], "O232": [0.61, 0.32, -5.0], "O265": [-1.42, -4.92, -0.21], "O267": [2.95, -0.36, -4.22], "O268": [1.92, -4.42, -2.1], "O221": [-3.61, 4.04, -0.43], "O177": [-1.6, -1.32, -5.12], "O176": [3.08, 2.21, -4.9], "O172": [-4.25, -4.47, -0.67], "O227": [3.22, 4.69, -3.07], "Al248": [-5.5, 3.41, -0.71], "O277": [3.51, 5.61, -0.46], "Al182": [3.27, -5.48, -2.06], "Al173": [-3.36, 5.75, -0.86], "O201": [-2.92, 5.71, -2.61], "O239": [4.85, -4.62, -2.36], "O263": [-5.67, 4.65, -1.93], "Al252": [5.08, 5.35, -3.39]}}}, {"charge": "+4", "formation_energy_eV": {"HSE06": 2.3, "HISS": 0.92, "r²SCAN": 4.99}, "in_HSE06": {"net_spin_moment_mu_B": 1, "atoms": [{"atom": "N286", "bonds_angstrom": {"O185": 1.31, "O266": 1.325, "Al183": 2.059}, "bond_angles_degrees": [112.5, 120.7, 126.7], "iao_charge": 0.15}, {"atom": "Al173", "bonds_angstrom": {"O221": 1.782, "O201": 1.809, "O265": 1.823, "O172": 1.842}, "bond_angles_degrees": [99.1, 104.6, 104.7, 106.3, 117.2, 122.1], "iao_charge": 1.33, "iao_charge_in_the_clean_stack": 1.31}, {"atom": "O263", "bonds_angstrom": {"Al248": 1.758, "Al252": 1.774}, "bond_angles_degrees": [151.9], "iao_charge": -0.91, "iao_charge_in_the_clean_stack": -0.89}, {"atom": "Al182", "bonds_angstrom": {"O227": 1.707, "O268": 1.711, "O277": 1.782, "O239": 1.838}, "bond_angles_degrees": [85.1, 92.2, 105.8, 112.5, 119.1, 129.5], "iao_charge": 1.35, "iao_charge_in_the_clean_stack": 1.32}, {"atom": "O258", "bonds_angstrom": {"Al244": 1.75, "Al247": 1.792, "Al236": 1.843}, "bond_angles_degrees": [92.6, 112.9, 141.1], "iao_charge": -0.9, "iao_charge_in_the_clean_stack": -0.91}, {"atom": "O185", "bonds_angstrom": {"N286": 1.31, "Al241": 1.783}, "bond_angles_degrees": [121.2], "iao_charge": -0.47, "iao_charge_in_the_clean_stack": -0.91}, {"atom": "Al204", "bonds_angstrom": {"O256": 1.692, "O176": 1.761, "O232": 1.804, "O267": 1.808}, "bond_angles_degrees": [89.9, 95.8, 101.9, 104.5, 124.0, 144.8], "iao_charge": 1.36, "iao_charge_in_the_clean_stack": 1.36}, {"atom": "Al255", "bonds_angstrom": {"O177": 1.717, "O246": 1.729, "O175": 1.792, "O232": 1.812}, "bond_angles_degrees": [96.2, 97.9, 101.4, 109.9, 110.0, 137.0], "iao_charge": 1.37, "iao_charge_in_the_clean_stack": 1.32}], "new_bonds_angstrom": {"Al183–N286": 2.06, "O185–Al241": 1.78, "O185–N286": 1.31, "Al204–O267": 1.81, "O217–Al262": 1.84, "O219–Al236": 1.81, "Al236–O258": 1.84, "O266–N286": 1.33}, "broken_bonds_angstrom": {"Al173–O263": 2.76, "Al182–O258": 2.83, "O185–Al204": 3.66, "O185–Al255": 3.19, "O185–Al262": 4.07, "Al196–O234": 2.67, "O197–Al275": 2.52, "Al200–O232": 2.5, "Al211–O267": 2.76, "Al236–O266": 3.12, "Al244–O266": 2.93, "O256–Al271": 3.15, "O267–Al275": 2.9}, "largest_move_of_a_host_atom_angstrom": {"within 5 Å": 2.18, "beyond": 0.45}, "hirshfeld_spins": {"N286": 0.56, "O185": 0.19, "O266": 0.15}, "hyperfine_couplings_MHz": [{"atom": "N286", "isotope": "N-14", "isotropic": 48.0, "principal_values": [6.4, 7.5, 130.2]}, {"atom": "O185", "isotope": "O-17", "isotropic": -20.7, "principal_values": [-87.1, 11.7, 13.3]}, {"atom": "O266", "isotope": "O-17", "isotropic": -18.9, "principal_values": [-69.8, 5.1, 8.1]}, {"atom": "Al240", "isotope": "Al-27", "isotropic": 53.3, "principal_values": [49.7, 49.9, 60.4]}], "localised_orbitals": [{"eV": -0.02, "spin": "up", "filling": 1.0, "share_on_the_near_atoms": 0.95, "largest_shares": {"N286": 0.44, "O185": 0.22, "O266": 0.19}}, {"eV": 3.67, "spin": "down", "filling": 0.0, "share_on_the_near_atoms": 0.82, "largest_shares": {"N286": 0.46, "O185": 0.15, "O266": 0.11}}], "included_correction_for_periodic_images_eV": 1.58, "near_atoms_angstrom": {"N286": [0.99, 0.51, -0.08], "O185": [0.39, -0.12, -1.05], "Al241": [-1.37, -0.41, -1.02], "Al183": [0.33, 0.32, 1.86], "O270": [-1.38, -0.28, 1.48], "O266": [1.99, 1.27, -0.5], "O187": [1.58, -1.05, 1.78], "O235": [-1.77, -2.07, -0.52], "O216": [0.65, 2.2, 1.71], "O215": [-2.7, 0.7, -0.65], "O250": [1.13, -2.82, -0.24], "O229": [-0.85, 2.86, -0.71], "O175": [-1.33, -0.19, -2.8], "Al280": [-1.87, -2.1, 1.86], "Al251": [1.18, -2.85, 1.73], "Al236": [0.13, 3.52, 0.58], "O237": [3.44, -0.95, -1.04], "Al247": [0.31, 3.26, -2.03], "O256": [1.14, 2.23, -3.08], "Al255": [-0.3, -0.96, -4.06], "O258": [1.33, 3.97, -0.74], "Al204": [1.92, 1.15, -4.12], "O246": [0.91, -2.19, -4.12], "Al244": [2.99, 4.0, -0.17], "O232": [0.59, 0.31, -4.99], "O265": [-1.43, -4.9, -0.22], "O267": [2.93, -0.35, -4.22], "O268": [1.9, -4.4, -2.1], "O221": [-3.62, 4.05, -0.42], "O177": [-1.58, -1.34, -5.14], "O172": [-4.26, -4.45, -0.66], "O176": [3.1, 2.21, -4.91], "O227": [3.22, 4.71, -3.06], "Al173": [-2.93, -5.71, -0.86], "Al248": [-5.52, 3.42, -0.7], "O277": [3.51, 5.62, -0.44], "Al182": [3.25, -5.46, -2.03], "O201": [-2.95, 5.73, -2.62], "O239": [4.84, -4.6, -2.35], "O263": [-5.68, 4.68, -1.91], "Al252": [5.06, 5.37, -3.37]}}, "change of HSE06's formation energy in a cell of twice the area, eV": 0.24}, {"charge": "+3", "formation_energy_eV": {"HSE06": 3.62, "HISS": 2.41, "r²SCAN": 5.54}, "in_HSE06": {"net_spin_moment_mu_B": 2, "atoms": [{"atom": "N286", "bonds_angstrom": {"O185": 1.313}, "iao_charge": 0.07}, {"atom": "O185", "bonds_angstrom": {"N286": 1.313, "Al236": 1.855, "Al241": 1.867}, "bond_angles_degrees": [107.4, 116.5, 118.6], "iao_charge": -0.4, "iao_charge_in_the_clean_stack": -0.91}, {"atom": "Al204", "bonds_angstrom": {"O256": 1.698, "O176": 1.769, "O232": 1.813, "O267": 1.815}, "bond_angles_degrees": [89.1, 95.4, 103.2, 106.7, 123.4, 141.8], "iao_charge": 1.34, "iao_charge_in_the_clean_stack": 1.36}, {"atom": "Al255", "bonds_angstrom": {"O177": 1.722, "O246": 1.726, "O175": 1.806, "O232": 1.809}, "bond_angles_degrees": [95.6, 98.3, 102.1, 108.0, 108.4, 139.7], "iao_charge": 1.34, "iao_charge_in_the_clean_stack": 1.32}, {"atom": "Al262", "bonds_angstrom": {"O170": 1.797, "O233": 1.814, "O267": 1.826, "O237": 1.846, "O217": 1.855}, "iao_charge": 1.29, "iao_charge_in_the_clean_stack": 1.29}, {"atom": "Al196", "bonds_angstrom": {"O181": 1.764, "O152": 1.818, "O153": 1.829, "O163": 1.843}, "bond_angles_degrees": [96.6, 106.0, 106.0, 111.7, 114.5, 119.6], "iao_charge": 1.36, "iao_charge_in_the_clean_stack": 1.34}, {"atom": "O234", "bonds_angstrom": {"Al276": 1.743, "Al189": 1.807, "Al209": 1.842}, "bond_angles_degrees": [96.7, 124.6, 135.6], "iao_charge": -0.9, "iao_charge_in_the_clean_stack": -0.89}, {"atom": "O197", "bonds_angstrom": {"Al178": 1.714, "Al230": 1.752}, "bond_angles_degrees": [143.7], "iao_charge": -0.91, "iao_charge_in_the_clean_stack": -0.89}], "new_bonds_angstrom": {"O185–Al236": 1.85, "O185–Al241": 1.87, "O185–N286": 1.31, "Al204–O267": 1.82, "Al214–O238": 2.23, "O217–Al262": 1.85}, "broken_bonds_angstrom": {"O185–Al204": 4.0, "O185–Al255": 3.52, "O185–Al262": 4.3, "Al196–O234": 2.7, "O197–Al275": 2.52, "Al200–O232": 2.52, "Al203–O237": 2.44, "Al211–O267": 2.73, "O256–Al271": 3.29, "O267–Al275": 2.84}, "largest_move_of_a_host_atom_angstrom": {"within 5 Å": 2.53, "beyond": 0.44}, "hirshfeld_spins": {"N286": 1.44, "O185": 0.29}, "hyperfine_couplings_MHz": [{"atom": "N286", "isotope": "N-14", "isotropic": 29.6, "principal_values": [-17.2, 52.0, 53.9]}, {"atom": "O185", "isotope": "O-17", "isotropic": -13.8, "principal_values": [-30.8, -19.0, 8.3]}, {"atom": "Al241", "isotope": "Al-27", "isotropic": 20.7, "principal_values": [18.3, 18.7, 25.0]}, {"atom": "Al236", "isotope": "Al-27", "isotropic": 18.6, "principal_values": [16.3, 16.4, 23.2]}], "localised_orbitals": [{"eV": 2.13, "spin": "down", "filling": 0.0, "share_on_the_near_atoms": 0.96, "largest_shares": {"N286": 0.7, "O185": 0.11}}, {"eV": 2.43, "spin": "down", "filling": 0.0, "share_on_the_near_atoms": 0.95, "largest_shares": {"N286": 0.66, "O185": 0.14}}], "included_correction_for_periodic_images_eV": 1.18, "near_atoms_angstrom": {"O185": [0.27, -0.03, -0.69], "Al236": [0.68, 1.68, -0.12], "Al241": [-1.51, -0.45, -1.07], "N286": [1.01, -0.52, -1.66], "O270": [-1.45, -0.36, 1.63], "Al183": [0.21, 0.0, 2.24], "O216": [0.71, 1.57, 1.62], "O187": [1.52, -1.1, 1.73], "O235": [-1.82, -2.06, -0.56], "O215": [-2.65, 0.76, -0.6], "O229": [-0.56, 2.68, -0.78], "O175": [-1.27, -0.12, -2.79], "O266": [2.32, 1.97, -0.43], "O250": [1.07, -2.89, -0.27], "Al280": [-1.97, -2.13, 1.97], "Al251": [1.12, -2.94, 1.71], "O237": [3.49, -0.7, -1.0], "O256": [1.11, 2.18, -2.97], "Al255": [-0.26, -0.92, -4.05], "Al204": [1.94, 1.22, -4.1], "O246": [0.92, -2.17, -4.2], "Al262": [3.96, -0.76, -2.79], "O233": [3.2, -2.41, -2.89], "O232": [0.6, 0.37, -4.98], "O267": [2.95, -0.28, -4.23], "O170": [4.54, 0.92, -2.51], "O177": [-1.57, -1.3, -5.1], "Al189": [2.66, -2.13, -4.89], "O176": [3.11, 2.28, -4.9], "Al178": [-5.34, 1.41, -3.03], "O217": [5.53, -1.73, -2.9], "Al209": [4.75, -3.26, -3.56], "O234": [4.45, -2.33, -5.11], "O197": [-5.47, 1.95, -4.65], "Al276": [5.68, -1.53, -6.05], "Al230": [-5.26, 3.34, -5.69], "O181": [5.74, -4.5, -4.51], "O153": [-5.44, -2.94, -7.08], "O163": [3.93, -4.98, -7.0], "Al196": [5.55, -4.5, -6.26], "O152": [-4.56, -5.52, -6.91]}}, "change of HSE06's formation energy in a cell of twice the area, eV": 0.07, "higher_forms_without_the_electronic_search": {"HSE06": [{"eV_higher": 0.04, "net_spin_moment_mu_B": 2, "new_bonds_angstrom": {"O185–N286": 1.21, "Al204–O267": 1.81, "Al214–O238": 2.24, "O217–Al262": 1.85, "Al236–N286": 1.93, "Al241–N286": 1.95}, "broken_bonds_angstrom": {"O185–Al204": 3.19, "O185–Al255": 2.8, "O185–Al262": 3.14, "Al196–O234": 2.71, "O197–Al275": 2.56, "Al200–O232": 2.54, "Al203–O237": 2.48, "Al211–O267": 2.76, "O256–Al271": 3.29, "O267–Al275": 2.86}}], "r²SCAN": [{"eV_higher": 0.07, "net_spin_moment_mu_B": 2, "new_bonds_angstrom": {"O185–N286": 1.23, "Al204–O267": 1.82, "Al214–O238": 2.14, "O217–Al262": 1.85, "Al236–N286": 1.93, "Al241–N286": 1.95}, "broken_bonds_angstrom": {"O185–Al204": 3.17, "O185–Al255": 2.76, "O185–Al262": 3.12, "Al196–O234": 2.71, "O197–Al275": 2.55, "Al200–O232": 2.53, "Al203–O237": 2.45, "Al211–O267": 2.75, "O256–Al271": 3.26, "O267–Al275": 2.85}}, {"eV_higher": 0.35, "net_spin_moment_mu_B": 0, "new_bonds_angstrom": {"O185–N286": 1.22, "Al204–O267": 1.82, "Al214–O238": 2.15, "O217–Al262": 1.86, "Al236–N286": 1.91, "Al241–N286": 1.92}, "broken_bonds_angstrom": {"O185–Al204": 2.93, "O185–Al255": 2.74, "O185–Al262": 3.09, "Al196–O234": 2.69, "O197–Al275": 2.49, "Al200–O232": 2.52, "Al203–O237": 2.4, "Al211–O267": 2.72, "O256–Al271": 3.17, "O267–Al275": 2.83}}, {"eV_higher": 1.67, "net_spin_moment_mu_B": 0, "new_bonds_angstrom": {"Al183–N286": 1.98, "O185–Al241": 1.73, "O185–N286": 1.42, "Al204–O267": 1.83, "Al214–O238": 2.26, "O217–Al262": 1.85, "O219–Al236": 1.82, "Al236–O258": 1.87, "O266–N286": 1.47}, "broken_bonds_angstrom": {"Al173–O263": 2.7, "Al182–O258": 2.67, "O185–Al204": 3.65, "O185–Al255": 3.2, "O185–Al262": 4.1, "Al196–O234": 2.62, "Al200–O232": 2.47, "Al211–O267": 2.68, "Al236–O266": 2.92, "Al244–O266": 2.67, "O256–Al271": 2.96, "O267–Al275": 2.83}}]}}, {"charge": "+2", "formation_energy_eV": {"HSE06": 3.81, "HISS": 3.17, "r²SCAN": 5.18}, "in_HSE06": {"net_spin_moment_mu_B": 1, "atoms": [{"atom": "N286", "bonds_angstrom": {"O185": 1.326, "Al236": 1.85, "Al241": 1.869}, "bond_angles_degrees": [111.4, 114.1, 121.8], "iao_charge": -0.38}, {"atom": "O185", "bonds_angstrom": {"N286": 1.326, "Al255": 2.036}, "bond_angles_degrees": [121.6], "iao_charge": -0.37, "iao_charge_in_the_clean_stack": -0.91}, {"atom": "Al204", "bonds_angstrom": {"O256": 1.705, "O176": 1.775, "O232": 1.813, "O267": 1.865}, "bond_angles_degrees": [88.0, 91.6, 100.8, 105.3, 123.2, 152.2], "iao_charge": 1.34, "iao_charge_in_the_clean_stack": 1.36}, {"atom": "Al262", "bonds_angstrom": {"O233": 1.793, "O170": 1.794, "O267": 1.843, "O237": 1.86, "O217": 1.874}, "iao_charge": 1.29, "iao_charge_in_the_clean_stack": 1.29}, {"atom": "Al196", "bonds_angstrom": {"O181": 1.765, "O153": 1.827, "O152": 1.829, "O163": 1.845}, "bond_angles_degrees": [96.3, 104.7, 106.5, 110.9, 115.1, 120.6], "iao_charge": 1.36, "iao_charge_in_the_clean_stack": 1.34}, {"atom": "O234", "bonds_angstrom": {"Al276": 1.743, "Al189": 1.811, "Al209": 1.838}, "bond_angles_degrees": [95.7, 124.6, 135.9], "iao_charge": -0.9, "iao_charge_in_the_clean_stack": -0.89}, {"atom": "Al200", "bonds_angstrom": {"O161": 1.827, "O157": 1.847, "O278": 1.861, "O162": 1.893, "O177": 1.904}, "iao_charge": 1.32, "iao_charge_in_the_clean_stack": 1.29}, {"atom": "O232", "bonds_angstrom": {"Al204": 1.813, "Al211": 1.841, "Al255": 1.862}, "bond_angles_degrees": [100.7, 110.4, 114.0], "iao_charge": -0.87, "iao_charge_in_the_clean_stack": -0.87}], "new_bonds_angstrom": {"O185–N286": 1.33, "Al204–O267": 1.87, "O217–Al262": 1.87, "Al236–N286": 1.85, "Al241–N286": 1.87}, "broken_bonds_angstrom": {"O185–Al204": 2.68, "O185–Al262": 3.09, "Al196–O234": 2.63, "Al200–O232": 2.34, "Al211–O267": 2.53, "O256–Al271": 3.06, "O267–Al275": 2.72}, "largest_move_of_a_host_atom_angstrom": {"within 5 Å": 1.11, "beyond": 0.34}, "hirshfeld_spins": {"N286": 0.53, "O185": 0.31}, "hyperfine_couplings_MHz": [{"atom": "O185", "isotope": "O-17", "isotropic": -41.1, "principal_values": [-155.3, 14.3, 17.7]}, {"atom": "N286", "isotope": "N-14", "isotropic": 35.9, "principal_values": [3.9, 4.8, 98.9]}, {"atom": "Al241", "isotope": "Al-27", "isotropic": -23.3, "principal_values": [-26.1, -24.5, -19.4]}, {"atom": "O229", "isotope": "O-17", "isotropic": -9.3, "principal_values": [-16.7, -5.6, -5.5]}], "localised_orbitals": [{"eV": -0.9, "spin": "up", "filling": 1.0, "share_on_the_near_atoms": 0.42, "largest_shares": {"N286": 0.2, "O185": 0.15}}, {"eV": 2.62, "spin": "down", "filling": 0.0, "share_on_the_near_atoms": 0.96, "largest_shares": {"N286": 0.51, "O185": 0.28}}], "included_correction_for_periodic_images_eV": 0.5, "near_atoms_angstrom": {"N286": [0.31, -0.06, -1.07], "Al236": [0.72, 1.53, -0.23], "Al241": [-1.51, -0.47, -1.09], "O270": [-1.46, -0.37, 1.64], "Al183": [0.21, 0.0, 2.23], "O216": [0.73, 1.53, 1.55], "O185": [0.9, -0.42, -2.2], "O187": [1.52, -1.1, 1.74], "O229": [-0.53, 2.65, -0.76], "O235": [-1.86, -2.07, -0.52], "O215": [-2.68, 0.76, -0.58], "O250": [1.06, -2.85, -0.24], "O266": [2.34, 2.02, -0.44], "O175": [-1.52, -0.21, -2.81], "Al280": [-1.97, -2.14, 1.96], "Al251": [1.12, -2.94, 1.7], "O237": [3.43, -0.79, -1.02], "Al255": [-0.19, -0.93, -3.85], "O256": [1.13, 2.36, -3.03], "Al204": [1.91, 1.24, -4.04], "Al262": [3.91, -0.77, -2.81], "O233": [3.2, -2.41, -2.94], "O232": [0.57, 0.39, -4.93], "O170": [4.44, 0.92, -2.51], "O267": [2.96, -0.28, -4.32], "O177": [-1.46, -1.31, -5.06], "O278": [-2.31, 1.29, -5.05], "Al189": [2.7, -2.19, -4.92], "O176": [3.1, 2.28, -4.85], "Al200": [-1.36, 0.2, -6.22], "O217": [5.52, -1.71, -2.93], "Al211": [1.49, -0.28, -6.38], "Al209": [4.77, -3.27, -3.55], "O161": [-0.02, -0.6, -7.17], "O234": [4.48, -2.37, -5.13], "O162": [-1.17, 1.84, -7.14], "O157": [-2.79, -0.6, -7.08], "Al276": [5.72, -1.55, -6.04], "O181": [5.77, -4.52, -4.49], "O153": [-5.42, -2.97, -7.07], "O163": [3.94, -5.0, -6.99], "Al196": [5.55, -4.51, -6.24], "O152": [-4.57, -5.55, -6.88]}}, "change of HSE06's formation energy in a cell of twice the area, eV": 0.03, "higher_forms_without_the_electronic_search": {"r²SCAN": [{"eV_higher": 1.0, "net_spin_moment_mu_B": 1, "new_bonds_angstrom": {"O185–Al236": 1.86, "O217–Al262": 1.9, "Al236–N286": 1.94, "Al241–N286": 1.92, "O250–N286": 1.38}, "broken_bonds_angstrom": {"O185–Al262": 2.93, "O250–Al251": 3.07}}]}}, {"charge": "+1", "formation_energy_eV": {"HSE06": 5.4, "HISS": 5.35, "r²SCAN": 6.08}, "in_HSE06": {"net_spin_moment_mu_B": 0, "atoms": [{"atom": "N286", "bonds_angstrom": {"O185": 1.519, "Al236": 1.797, "Al241": 1.844}, "bond_angles_degrees": [107.5, 109.1, 111.7], "iao_charge": -0.68}, {"atom": "O185", "bonds_angstrom": {"N286": 1.519, "Al204": 1.922, "Al255": 1.981}, "bond_angles_degrees": [93.8, 112.5, 142.1], "iao_charge": -0.55, "iao_charge_in_the_clean_stack": -0.91}, {"atom": "Al262", "bonds_angstrom": {"O170": 1.782, "O233": 1.783, "O267": 1.856, "O217": 1.897, "O237": 1.919}, "iao_charge": 1.29, "iao_charge_in_the_clean_stack": 1.29}, {"atom": "Al211", "bonds_angstrom": {"O165": 1.751, "O161": 1.767, "O164": 1.807, "O232": 1.842}, "bond_angles_degrees": [86.2, 100.0, 103.6, 105.7, 114.5, 144.2], "iao_charge": 1.32, "iao_charge_in_the_clean_stack": 1.29}, {"atom": "O267", "bonds_angstrom": {"Al262": 1.856, "Al189": 1.956, "Al275": 2.215}, "bond_angles_degrees": [93.5, 120.2, 133.7], "iao_charge": -0.86, "iao_charge_in_the_clean_stack": -0.86}], "new_bonds_angstrom": {"O185–N286": 1.52, "O217–Al262": 1.9, "Al236–N286": 1.8, "Al241–N286": 1.84}, "broken_bonds_angstrom": {"O185–Al262": 3.12, "Al211–O267": 2.34}, "largest_move_of_a_host_atom_angstrom": {"within 5 Å": 0.79, "beyond": 0.24}, "localised_orbitals": [{"eV": 0.37, "spin": "both", "filling": 1.0, "share_on_the_near_atoms": 0.96, "largest_shares": {"N286": 0.58, "O185": 0.2}}], "included_correction_for_periodic_images_eV": 0.14, "near_atoms_angstrom": {"N286": [0.43, -0.01, -1.13], "Al236": [0.69, 1.55, -0.29], "Al241": [-1.36, -0.42, -1.11], "O270": [-1.44, -0.36, 1.63], "Al183": [0.23, 0.01, 2.19], "O216": [0.76, 1.53, 1.5], "O187": [1.52, -1.11, 1.74], "O185": [0.96, 0.15, -2.55], "O235": [-1.81, -2.04, -0.53], "O215": [-2.65, 0.74, -0.6], "O229": [-0.56, 2.75, -0.72], "O250": [1.09, -2.87, -0.25], "O266": [2.27, 2.09, -0.69], "O175": [-1.52, -0.26, -2.85], "Al280": [-1.95, -2.12, 1.94], "Al251": [1.13, -2.94, 1.67], "O237": [3.42, -0.87, -1.09], "Al255": [-0.13, -0.85, -3.87], "Al204": [1.52, 1.48, -3.82], "Al262": [3.92, -0.76, -2.94], "O232": [0.57, 0.48, -4.97], "O233": [3.27, -2.42, -3.02], "O170": [4.44, 0.89, -2.5], "O267": [3.23, -0.39, -4.62], "Al189": [2.79, -2.26, -4.99], "Al211": [1.59, -0.29, -6.29], "O217": [5.56, -1.7, -3.06], "O161": [0.07, -0.56, -7.15], "Al275": [4.08, 1.25, -5.84], "O164": [2.49, -1.79, -6.77], "O165": [2.57, 1.0, -6.95]}}, "change of HSE06's formation energy in a cell of twice the area, eV": -0.02, "higher_forms_without_the_electronic_search": {"r²SCAN": [{"eV_higher": 0.12, "net_spin_moment_mu_B": 0, "new_bonds_angstrom": {"O185–N286": 1.6, "Al204–O267": 2.05, "Al236–N286": 1.81, "Al241–N286": 1.86}, "broken_bonds_angstrom": {"Al196–O234": 2.83, "O267–Al275": 2.61}}]}}, {"charge": "0", "formation_energy_eV": {"HSE06": 5.66, "HISS": 5.75, "r²SCAN": 5.62}, "in_HSE06": {"net_spin_moment_mu_B": 1, "atoms": [{"atom": "N286", "bonds_angstrom": {"Al241": 1.796, "Al236": 1.8, "Al183": 1.96}, "bond_angles_degrees": [90.1, 118.3, 127.7], "iao_charge": -0.77}], "new_bonds_angstrom": {"Al183–N286": 1.96, "Al236–N286": 1.8, "Al241–N286": 1.8}, "largest_move_of_a_host_atom_angstrom": {"within 5 Å": 0.09, "beyond": 0.03}, "hirshfeld_spins": {"N286": 0.74}, "hyperfine_couplings_MHz": [{"atom": "N286", "isotope": "N-14", "isotropic": 31.4, "principal_values": [-7.4, -6.7, 108.3]}, {"atom": "O270", "isotope": "O-17", "isotropic": -23.8, "principal_values": [-42.0, -14.9, -14.6]}, {"atom": "Al236", "isotope": "Al-27", "isotropic": -34.7, "principal_values": [-37.6, -35.0, -31.3]}, {"atom": "Al241", "isotope": "Al-27", "isotropic": -19.5, "principal_values": [-23.0, -22.8, -12.8]}], "localised_orbitals": [{"eV": 2.52, "spin": "down", "filling": 0.0, "share_on_the_near_atoms": 0.97, "largest_shares": {"N286": 0.7}}], "included_correction_for_periodic_images_eV": 0.0, "near_atoms_angstrom": {"N286": [0.0, 0.0, 0.0], "Al241": [-1.45, -0.42, -0.97], "Al236": [0.62, 1.69, -0.07], "Al183": [0.18, 0.02, 1.95], "O270": [-1.66, -0.38, 1.77], "O216": [0.74, 1.74, 1.7], "O187": [1.57, -1.13, 1.8], "O235": [-1.87, -2.07, -0.56], "O215": [-2.74, 0.76, -0.6], "O175": [-1.2, -0.04, -2.67], "O229": [-0.59, 2.78, -0.74], "O250": [1.04, -2.84, -0.27], "O266": [2.2, 2.06, -0.59], "O185": [1.5, 0.2, -2.87], "O237": [3.24, -0.85, -0.98], "Al251": [1.11, -2.92, 1.68], "Al280": [-2.02, -2.14, 2.0]}}, "change of HSE06's formation energy in a cell of twice the area, eV": 0.0, "higher_forms_without_the_electronic_search": {"r²SCAN": [{"eV_higher": 0.49, "net_spin_moment_mu_B": 1, "new_bonds_angstrom": {"Al183–N286": 1.95, "O185–Al236": 1.87, "Al236–N286": 1.79, "Al241–N286": 1.81}, "broken_bonds_angstrom": {"O185–Al255": 2.63, "O216–Al236": 2.67}}]}}, {"charge": "−1", "formation_energy_eV": {"HSE06": 7.57, "HISS": 8.16, "r²SCAN": 6.98}, "in_HSE06": {"net_spin_moment_mu_B": 0, "atoms": [{"atom": "N286", "bonds_angstrom": {"Al236": 1.725, "Al241": 1.726, "Al183": 1.845}, "bond_angles_degrees": [90.7, 115.5, 122.4], "iao_charge": -1.19}], "new_bonds_angstrom": {"Al183–N286": 1.85, "Al236–N286": 1.73, "Al241–N286": 1.73}, "largest_move_of_a_host_atom_angstrom": {"within 5 Å": 0.1, "beyond": 0.06}, "localised_orbitals": [{"eV": 0.41, "spin": "both", "filling": 1.0, "share_on_the_near_atoms": 0.87, "largest_shares": {"N286": 0.52}}, {"eV": 1.41, "spin": "both", "filling": 1.0, "share_on_the_near_atoms": 0.96, "largest_shares": {"N286": 0.69}}], "included_correction_for_periodic_images_eV": 0.15, "near_atoms_angstrom": {"N286": [0.08, -0.03, -0.03], "Al241": [-1.37, -0.38, -0.89], "Al236": [0.62, 1.61, -0.11], "Al183": [0.15, 0.01, 1.81], "O270": [-1.72, -0.43, 1.81], "O216": [0.76, 1.75, 1.7], "O187": [1.58, -1.18, 1.84], "O235": [-1.87, -2.06, -0.56], "O175": [-1.2, -0.04, -2.66], "O215": [-2.76, 0.77, -0.61], "O229": [-0.57, 2.79, -0.73], "O250": [1.06, -2.91, -0.25], "O266": [2.21, 2.11, -0.6], "O185": [1.52, 0.21, -2.89], "O237": [3.25, -0.89, -1.0], "Al251": [1.11, -2.93, 1.67], "Al280": [-2.03, -2.15, 2.02]}}, "change of HSE06's formation energy in a cell of twice the area, eV": 0.01, "higher_forms_without_the_electronic_search": {"r²SCAN": [{"eV_higher": 0.66, "net_spin_moment_mu_B": 0, "new_bonds_angstrom": {"Al183–N286": 1.84, "O185–Al236": 1.95, "Al236–N286": 1.73, "Al241–N286": 1.73}, "broken_bonds_angstrom": {"O185–Al255": 2.54, "O216–Al236": 2.67}}, {"eV_higher": 1.07, "net_spin_moment_mu_B": 0, "new_bonds_angstrom": {"Al183–N286": 1.84, "O185–Al236": 1.82, "Al236–O237": 1.93, "Al236–N286": 1.72, "Al241–N286": 1.73}, "broken_bonds_angstrom": {"O185–Al255": 2.37, "O216–Al236": 3.19, "O229–Al236": 3.32, "O237–Al240": 2.69}}, {"eV_higher": 1.34, "net_spin_moment_mu_B": 0, "new_bonds_angstrom": {"Al183–N286": 2.02, "Al236–N286": 1.79, "Al241–N286": 1.79, "Al251–N286": 1.88}, "broken_bonds_angstrom": {"N11–Al251": 3.51, "Al251–O285": 3.28}}]}}], "to_add_to_HSE06's_formation_energies_eV": {"with O from amorphous Al₂O₃ that is in equilibrium with the element Al": -5.0}, "agreement_of_the_functionals": {"formation_energies_of_one_sign": "6 of 7"}, "run_times": ["r²SCAN relaxation in our DFT code (285 atoms): 55 s on 16 vCPUs (AMD EPYC).", "search of the defect's forms with the learned potential PET-MAD, 2 runs (285 atoms): 233 to 268 s each on 16 vCPUs (AMD EPYC, Intel Xeon).", "r²SCAN single point with a search for lower states in our DFT code (285 atoms): 111 s on 16 vCPUs (AMD EPYC).", "r²SCAN rough single points on the proposed forms in our DFT code, 3 runs (285 atoms): 72 to 321 s each on 16 vCPUs (AMD EPYC, Intel Xeon Platinum 8488C).", "r²SCAN relaxation in our DFT code, 36 runs (285 atoms): 10 to 46 s each on one H100.", "relaxations with a learned potential, and not DFT, 10 runs (285 atoms): 10 to 20 s each on one shared H100.", "r²SCAN single point with a search for lower states in our DFT code, 9 runs (285 atoms): 15 to 38 s each on one H100.", "HSE06 relaxation in our DFT code (285 atoms): 322 s on 16 vCPUs (AMD EPYC).", "HSE06 single point with a search for lower states in our DFT code (285 atoms): 36 s on one H200.", "HSE06 relaxation in our DFT code, 16 runs (285 to 570 atoms): 20 to 93 s each on one H100.", "HSE06 single point with a search for lower states in our DFT code, 15 runs (285 atoms): 38 to 152 s each on one H100.", "HISS single point with a search for lower states in our DFT code, 7 runs (285 atoms): 51 to 78 s each on one H100.", "HISS single point with a search for lower states in our DFT code (285 atoms): 59 s on one H200.", "TASK single point with a search for lower states in our DFT code, 7 runs (285 atoms): 14 to 27 s each on one H100.", "TASK single point with a search for lower states in our DFT code (285 atoms): 141 s on 16 vCPUs (AMD EPYC).", "HSE06 relaxation in our DFT code (570 atoms): 31 s on one H200."]}